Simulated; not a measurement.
{"formula": "Nb3V2Ge3", "space_group": "P6_3/mcm", "property": "electric field gradients and quadrupole couplings", "method": {"name": "r²SCAN", "program": "dft", "known_error": "In our tests on 74 crystals, none a known magnet or with a U, 83 quadrupole couplings lay typically 10% from the measured ones, but small ones can be far off, and in four salts with nearly degenerate d orbitals Fe's Mössbauer splittings were mostly 1.6 to 3 times too large."}, "notes": ["The gradients are for atoms at rest. Vzz is the tensor's principal value of largest size. A coupling is the size of eQVzz/h, for the isotope's tabulated quadrupole moment Q (Stone, IAEA, INDC(NDS)-0833, 2021).", "The gradients are those of the magnetic state, whose order, uneven filling of the orbitals or slight distortion can give a site a gradient or an asymmetry that the structure's symmetry forbids. Where it makes a site's atoms differ, the largest is given. An NQR line leaves out the hyperfine field of that order, which would split it."], "caution": "Some of these results are doubtful; see the notes after them.", "values": {"sites": {"Nb": {"Vzz_1e21_V_per_m2": -1.36, "asymmetry": 0.44, "Vzz_axis": "along c", "isotope": "93Nb", "quadrupole_coupling_size_MHz": 10.6, "highest_NQR_line_MHz": 1.73}, "V": {"Vzz_1e21_V_per_m2": -4.25, "asymmetry": 0.0, "isotope": "51V", "quadrupole_coupling_size_MHz": 5.35, "highest_NQR_line_MHz": 1.15}, "Ge": {"Vzz_1e21_V_per_m2": 8.85, "asymmetry": 0.43, "isotope": "73Ge", "quadrupole_coupling_size_MHz": 41.9, "highest_NQR_line_MHz": 6.89}}}, "structure": {"cell": {"a": 7.501, "c": 5.068}, "sites": [["Nb", "6g", 0.2415, 0, 0.25], ["V", "4d", "1/3", "2/3", 0], ["Ge", "6g", 0.5982, 0, 0.25]], "relaxed_in": "r²SCAN", "starting_structure": "a calculated one from the Alexandria database"}, "ground_state": {"method": "r²SCAN", "program": "dft", "energy_above_hull_meV_per_atom": 25, "magnetic_order": "ferromagnetic", "kind_of_order_is_decided_in_this_method": false}, "notes_on_the_results": {"notes": ["By Löwdin's projections, Nb's d orbitals hold 4.36 electrons, and dxy + dx²−y² − (dxz + dyz)/2 − dz² is −0.02, with z along the axis of Vzz. These counts move charge from anions to cations, so they compare only between sites with like neighbours, and to about 0.03 electron. A positive imbalance makes Vzz more positive, but uneven p orbitals, which aren't counted, often outweigh it.", "At V and Ge, a coarser mesh of k-points may change the gradient by up to a quarter, or by 0.04 × 10²¹ V/m² where it is small.", "The remaining notes are on the crystal's structure and ground state.", "The magnetic order is undecided, since the lowest states are too close to rank with confidence. DFT often gives a metal weak moments that the real one lacks, so this one's may not be real."]}, "run_times": {"this_property": ["r²SCAN single point with electric field gradients, 2 runs (16 atoms, spin-polarised): 37 s (490 k-points) and 52 s (1,053 k-points) on 16 vCPUs (AMD EPYC).", "r²SCAN single point (16 atoms, 490 k-points, spin-polarised): 40 s on 16 vCPUs (AMD EPYC).", "Together these used 34 vCPU-minutes."]}}